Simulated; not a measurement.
{"formula": "MgZr2Cu2", "space_group": "P4/mbm", "property": "plasma frequency and Fermi velocity", "method": {"name": "r²SCAN", "program": "The DFT code and BoltzTraP2 26.3.1", "known_error": "In our tests on 28 metals, its plasma frequencies missed the measured ones by 13% in the median and were mostly too high, most of all in the magnets Fe and FeSn, at 1.7 and 2.6 times the measured."}, "notes": ["BoltzTraP2 interpolated the bands from 500 irreducible k-points. The sums over the Fermi surface are at 300 K, without spin–orbit coupling, averaged over magnetic domains. The plasma frequency is Drude's, unscreened. All electrons are taken to have one mean free path λ, which isn't calculated. Correlations that make electrons heavier are left out.", "These are the figures of the magnetic order that is given, and can change much with that order."], "caution": "The crystal's structure or ground state is in some doubt; see the notes after the results.", "values": {"plasma_frequency_eV": 2.76, "rms_fermi_velocity_1e5_m_per_s": 2.57, "resistivity_times_mean_free_path_1e-16_ohm_m2": 18.4, "lowest_plasma_frequency_eV": 2.38, "highest_plasma_frequency_eV": 3.4, "resistivity_times_mean_free_path_along_best_axis_1e-16_ohm_m2": 13.2, "resistivity_times_mean_free_path_along_worst_axis_1e-16_ohm_m2": 22.9}, "structure": {"cell": {"a": 7.35, "c": 3.343}, "sites": [["Mg", "2a", 0, 0, 0], ["Zr", "4h", 0.1709, 0.6709, 0.5], ["Cu", "4g", 0.3766, 0.8766, 0]], "relaxed_in": "r²SCAN", "starting_structure": "a calculated one from the Alexandria database"}, "ground_state": {"method": "r²SCAN", "program": "dft", "energy_above_hull_meV_per_atom": 16, "magnetic_order": "antiferromagnetic", "kind_of_order_is_decided_in_this_method": false}, "notes_on_the_results": {"notes": ["The plasma frequency is 2.38 eV in the ab plane and 3.40 along c, with a root mean square of 2.76. On their own k-mesh, these sums have 0.79 states per eV and atom at the Fermi level.", "The resistivity times λ is 22.9 × 10⁻¹⁶ Ω m² in the ab plane and 13.2 along c, with a harmonic mean of 18.4.", "The remaining notes are on the crystal's structure and ground state.", "The crystal lies 16 meV per atom above another structure of this formula, one built by analogy with a form of Zr₂Cu₂In, in space group P4_2/mnm.", "The magnetic order is undecided, since the lowest states are too close to rank with confidence. DFT often gives a metal weak moments that the real one lacks, so this one's may not be real.", "In its magnetic order, a distortion strains the crystal by up to 0.2%, which is averaged out in the structure that is given."]}, "run_times": {"this_property": ["r²SCAN single point with band energies, 5 runs (10 atoms, 500 k-points, spin-polarised): from 60 s (bands at 208 k-points) to 1.7 min (bands at 320 k-points) on 16 vCPUs (Intel Xeon), summing to 6.5 min.", "BoltzTraP2, band interpolation and Boltzmann transport, 3 runs (10 atoms, 16 bands): from 4 s (81 irreducible k-points) to 6 s (500 irreducible k-points) on 4 vCPUs (AMD EPYC), summing to 14 s.", "Together these used 1.7 vCPU-hours."]}}